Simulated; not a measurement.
{"formula": "NiCl2·6H2O", "space_group": "C2/m", "property": "effective masses", "method": {"name": "r²SCAN+U+rVV10 without spin–orbit coupling or phonons, as the bare bands' conductivity masses, averaged over each edge's carriers at 300 K", "program": "The DFT code and BoltzTraP2 26.3.1"}, "notes": ["A carrier's mass is the harmonic mean over directions.", "The distance to the next band is the least at one k-point, among the states within 0.1 eV of the edge.", "The moments are held in their order, which a real crystal may have lost at 300 K. Another order, even of nearly the same energy, can halve or double a heavy mass.", "Values are capped at 50 mₑ. A heavier mass is only rough, and the interpolation's noise can make it far too light.", "These masses can depend strongly on the U, and with the same U two codes differed by a quarter in one of our tests. Real carriers in such a crystal may hop as small polarons, which are left out.", "The remaining notes are on the crystal's structure and ground state.", "In our tests on oxides of divalent Mn or Ni, the gap in r²SCAN with a U was mostly too narrow, by up to 1.8 eV.", "r²SCAN+U+rVV10 can choose the wrong magnetic order, or give one to a crystal that really has none."], "caution": "Some of these results are doubtful; see the notes after them.", "values": {"electron_mass_mₑ": "over 50", "electron_masses_by_direction_mₑ": {"at 17° from the normal to the bc plane": 49, "along b": "over 50", "at 17° from c": "over 50"}, "electron_density_of_states_mass_mₑ": 16, "effective_density_of_conduction_states_at_300_K_per_cm3": 1.7e+21, "distance_to_the_next_conduction_band_of_its_spin_eV": 0.5, "hole_mass_mₑ": 14, "hole_masses_by_direction_mₑ": {"at 23° from the normal to the ab plane": 8.1, "along b": 15, "along [10−1]": 32}, "hole_density_of_states_mass_mₑ": 9.6, "effective_density_of_valence_states_at_300_K_per_cm3": 7.4e+20, "distance_to_the_next_valence_band_of_its_spin_eV": 0.16}, "structure": {"cell": {"a": 10.215, "b": 6.965, "c": 6.415, "beta": 123.3}, "sites": [["Ni", "2a", 0, 0, 0], ["O", "4i", 0.2881, 0, 0.7079], ["O", "8j", 0.0353, 0.2012, 0.2612], ["H", "4i", 0.185, 0, 0.5531], ["H", "4i", 0.2716, 0, 0.8448], ["H", "8j", 0.0574, 0.2656, 0.7648], ["H", "8j", 0.1066, 0.3063, 0.2813], ["Cl", "4i", 0.277, 0, 0.1794]], "relaxed_in": "r²SCAN+U+rVV10 (U = 2.4 eV on Ni)", "starting_structure": "a measured one from the Crystallography Open Database"}, "ground_state": {"method": "r²SCAN+U+rVV10", "program": "dft", "energy_above_hull_meV_per_atom": 0, "magnetic_order": "antiferromagnetic"}, "notes_on_the_results": {"notes": ["Electrons: 48.7 mₑ at 17° from the normal to the bc plane, 64 along b and 130 at 17° from c, with a harmonic mean of 69. Their density-of-states mass, with all bands and valleys, is 16.3 mₑ. At the edge's own wavevector, the next band of its spin lies 0.58 eV higher. Among the states within 0.1 eV of the edge, that vertical distance falls to about 0.50 eV.", "The magnetic cell is twice as large as the crystal's primitive cell. That folds the bands, so the next band can be the same one, brought from another wavevector."], "on_the_method": {"known_error": "We have no test on magnets or on crystals of molecules or on bands as narrow as its electrons' and holes', whose masses depend strongly on the functional and the U, and whose real carriers often hop as small polarons."}}, "run_times": {"this_property": ["r²SCAN+U+rVV10 single point with band energies, 4 runs (42 atoms, 108 k-points, spin-polarised): from 25 s (bands at 44 k-points) to 2.0 min (bands at 320 k-points) on 16 vCPUs, summing to 4.2 min.", "BoltzTraP2, band interpolation and Boltzmann transport (42 atoms, 10 bands, 155 irreducible k-points): 4 s on 4 vCPUs (AMD EPYC).", "Together these used 68 vCPU-minutes."]}}